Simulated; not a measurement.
{"formula": "YZrSb", "space_group": "P4/nmm", "property": "plasma frequency and Fermi velocity", "method": {"name": "r²SCAN+rVV10", "program": "The DFT code and BoltzTraP2 26.3.1", "known_error": "In our tests on 28 metals, its plasma frequencies missed the measured ones by 13% in the median and were mostly too high, most of all in the magnets Fe and FeSn, at 1.7 and 2.6 times the measured."}, "notes": ["BoltzTraP2 interpolated the bands from 140 irreducible k-points. The sums over the Fermi surface are at 300 K, without spin–orbit coupling. The plasma frequency is Drude's, unscreened. All electrons are taken to have one mean free path λ, which isn't calculated. Correlations that make electrons heavier are left out.", "These are the figures of the magnetic order that is given, and can change much with that order."], "caution": "The crystal's structure or ground state is in some doubt; see the notes after the results.", "values": {"plasma_frequency_eV": 3.3, "rms_fermi_velocity_1e5_m_per_s": 3.92, "resistivity_times_mean_free_path_1e-16_ohm_m2": 19.9, "lowest_plasma_frequency_eV": 2.07, "highest_plasma_frequency_eV": 3.77, "resistivity_times_mean_free_path_along_best_axis_1e-16_ohm_m2": 15.7, "resistivity_times_mean_free_path_along_worst_axis_1e-16_ohm_m2": 42.9, "spin_polarisation_of_current_percent": 22}, "structure": {"origin_choice": 2, "cell": {"a": 4.292, "c": 8.232}, "sites": [["Y", "2c", 0.25, 0.25, 0.3538], ["Zr", "2a", 0.75, 0.25, 0], ["Sb", "2c", 0.25, 0.25, 0.7382]], "relaxed_in": "r²SCAN+rVV10", "starting_structure": "a calculated one from the Open Quantum Materials Database"}, "ground_state": {"method": "r²SCAN+rVV10", "program": "dft", "energy_above_hull_meV_per_atom": 0, "magnetic_order": "ferromagnetic", "kind_of_order_is_decided_in_this_method": false}, "notes_on_the_results": {"notes": ["The plasma frequency is 3.77 eV in the ab plane and 2.07 along c, with a root mean square of 3.30.", "The resistivity times λ is 15.7 × 10⁻¹⁶ Ω m² in the ab plane and 42.9 along c, with a harmonic mean of 19.9.", "The mean plasma frequency is 2.57 eV for the majority spin and 2.07 eV for the minority spin, which add in squares. In these sums the two spins have 0.26 and 0.43 states per eV and atom, with root-mean-square velocities of 4.97 and 3.11 × 10⁵ m/s. With one relaxation time, the current's spin polarisation is 22%, in favour of the majority spin.", "The remaining notes are on the crystal's structure and ground state.", "The magnetic order is undecided, since the lowest states are too close to rank with confidence. DFT often gives a metal weak moments that the real one lacks, so this one's may not be real."]}, "run_times": {"this_property": ["r²SCAN+rVV10 single point with band energies, 3 runs (6 atoms, 576 k-points, spin-polarised): from 12 s (bands at 60 k-points) to 23 s (bands at 320 k-points) on 16 vCPUs (AMD EPYC), summing to 50 s.", "BoltzTraP2, band interpolation and Boltzmann transport, 2 runs (6 atoms, 8 bands): 5 s (140 irreducible k-points) and 6 s (60 irreducible k-points) on 4 vCPUs (AMD EPYC).", "Together these used 14 vCPU-minutes."]}}